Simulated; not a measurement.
{"material": "amorphous Ti₅₇Ta₂₃Pb₁₂Si₈ oxide", "nominal_atomic_percent": {"O": 66.61, "Pb": 4.01, "Si": 2.67, "Ta": 7.68, "Ti": 19.03}, "how_its_cells_were_made": "The learned potential PET-MAD-S 1.6 cooled 6 melts of about 102 atoms (starting temperature 3100 to 4000 K) at 69 to 88 K/ps, with its pressure corrected to DFT's, to 45% of their starting temperature, and then to 300 K in a few ps. VASP, in r²SCAN+rVV10 without spin, then relaxed each glass's atoms and volume at 0 K. Springs kept the hot anions from pairing. So fast a quench leaves more disorder than a real glass has, and the composition may really crystallise or unmix.", "cell": "Number 5 of 6. One cell's values scatter about the glass's.", "atoms_in_the_cell": {"O": 68, "Pb": 4, "Si": 3, "Ta": 8, "Ti": 19}, "structure": {"method": "A learned potential's quench, last relaxed in r²SCAN+rVV10 by our DFT code.", "cubic_cell_side_angstrom": 10.807, "positions_angstrom": {"O": [[1.69, 2.37, 10.8], [6.29, 8.36, 6.78], [0.05, 6.33, 4.48], [1.72, 10.7, 9.72], [0.67, 3.23, 2.42], [3.46, 7.19, 5.39], [7.7, 10.65, 5.77], [0.91, 2.06, 8.17], [9.22, 4.22, 8.5], [6.88, 6.16, 8.16], [4.7, 4.23, 5.6], [3.59, 1.59, 8.74], [6.56, 9.73, 0.56], [2.69, 4.47, 1.52], [8.41, 1.2, 10.67], [9.28, 9.5, 0.2], [0.44, 7.54, 10.28], [2.05, 7.54, 2.97], [2.71, 3.98, 7.43], [0.36, 10.39, 3.64], [8.22, 9.49, 8.61], [6.56, 4.38, 3.61], [2.28, 4.7, 4.59], [9.75, 1.96, 4.15], [8.31, 6.98, 3.93], [5.39, 0.32, 2.88], [10.28, 7.02, 8.13], [6.4, 9.12, 4.16], [8.55, 7.03, 9.9], [4.47, 6.13, 7.45], [10.73, 0.27, 6.26], [4.51, 6.06, 3.15], [6.99, 3.17, 9.7], [2.81, 6.98, 0.42], [2.09, 1.77, 3.97], [6.43, 6.47, 5.36], [9.21, 4.51, 3.86], [1.08, 9.43, 1.19], [2.36, 10.59, 6.79], [6.24, 0.4, 9.05], [4.13, 3.77, 9.84], [1.38, 6.09, 6.93], [2.65, 7.53, 8.84], [4.92, 6.56, 10.41], [0.41, 5.76, 1.52], [5.15, 1.31, 0.32], [6.92, 1.85, 4.27], [5.03, 8.26, 8.79], [10.75, 0.83, 1.46], [3.09, 0.43, 1.74], [4.57, 1.25, 5.24], [8.94, 1.4, 7.96], [3.15, 9.83, 4.28], [10.61, 9.69, 8.3], [9.93, 3.4, 0.04], [5.43, 4.61, 1.27], [4.25, 3.24, 3.21], [10.14, 7.98, 2.24], [3.84, 9.31, 10.62], [8.48, 5.47, 1.61], [4.63, 8.71, 2.23], [9.0, 5.89, 6.38], [0.97, 8.5, 5.74], [1.49, 4.82, 9.75], [8.5, 10.49, 2.8], [9.16, 8.56, 6.11], [5.72, 2.26, 7.43], [7.53, 3.67, 6.06]], "Pb": [[4.85, 10.29, 7.31], [8.21, 3.06, 2.27], [6.98, 7.05, 0.84], [10.06, 2.93, 6.41]], "Si": [[5.68, 7.17, 7.74], [3.85, 7.79, 9.96], [5.14, 4.58, 2.88]], "Ta": [[5.34, 2.16, 9.46], [3.21, 5.39, 6.23], [9.07, 10.34, 7.04], [7.77, 5.23, 4.99], [3.7, 7.76, 3.62], [4.82, 10.29, 1.12], [9.78, 6.13, 2.8], [5.81, 2.74, 5.68]], "Ti": [[10.06, 9.82, 1.98], [7.62, 10.52, 10.1], [8.66, 5.91, 8.31], [1.61, 0.45, 0.58], [0.3, 1.48, 3.24], [7.39, 8.13, 5.26], [2.39, 2.97, 8.91], [2.39, 3.63, 3.21], [0.75, 3.9, 0.58], [10.68, 7.03, 6.07], [1.25, 7.55, 1.23], [3.74, 0.7, 3.74], [9.76, 8.44, 9.58], [8.72, 2.64, 9.5], [7.11, 0.06, 3.91], [1.23, 6.45, 8.86], [1.36, 10.06, 5.22], [3.94, 5.1, 0.29], [1.13, 0.22, 8.02]]}}, "density": {"method": "The volume that VASP's r²SCAN+rVV10 gave after the learned potential's quench.", "known_error": "It was 4% from the measured density (root mean square) in 45 oxide glasses and dense films.", "g_per_cm3": 5.73}, "thermal_conductivity": {"method": "Calculated by the harmonic theory of Allen and Feldman, in r²SCAN+rVV10 without spin, by our plane-wave PAW DFT code. That relaxed the cell's atoms again at its volume, to 0.003 eV/Å, and found its force constants by perturbation theory, at 500 eV and Γ. They were interpolated to 4×4×4 wavevectors, with the long-ranged forces of the Born charges. A mode's diffusivity sums its couplings to the others by the heat flux, and we gave that sum's delta function a Gaussian's standard deviation of 1.1 meV, which is four spacings of the lower half of the modes. The modes have Bose–Einstein statistics, and the structure is frozen at every temperature. Anharmonicity, the long free paths of sound waves, any electrons' heat and a film's interfaces are left out.", "known_error": "It usually reads low, and it failed its check on films. For about 55 bulk oxide glasses at room temperature, it gave a median 0.8 of the measured value, and 0.65 to 1.1 for eight in ten. About a quarter of those were measured as diffusivities, which we multiplied by our own heat capacities. For 19 oxide and nitride films the median was 0.8 too, but that range was 0.5 to 1.6, and it predicted the changes between one laboratory's films no better than assuming none. In–Zn and In–Ga–Zn oxides read 0.45 to 0.75, and no oxide of Hf or Zr could be checked. Other temperatures are nearly unchecked, and the cold values can be much lower still, as Si₃N₄'s was at 100 K.", "at_300_k_w_per_m_k": 0.871, "along_x_y_and_z_at_300_k_w_per_m_k": [0.82, 0.889, 0.904], "by_temperature_w_per_m_k": {"100 K": 0.385, "150 K": 0.569, "200 K": 0.703, "250 K": 0.801, "300 K": 0.871, "400 K": 0.962, "500 K": 1.01, "600 K": 1.05}}, "dielectric_response": {"method": "Perturbation theory in r²SCAN+rVV10 by our DFT code, on a shifted 2×2×2 mesh, with the ions' part from the harmonic modes at Γ. One soft mode can dominate that part in a cell.", "known_error": "These weren't themselves checked against measurements. In 356 oxide cells both constants were a median 2% above those of a method in VASP, whose static constant erred by about 25% against measured oxides. That one was 1.6 to 1.8 times too high for five of nine films with much La or Zr, and only 0.4 to 0.6 of the four highest measured constants, those of Nb₂O₅, SrTa₂O₆, LaLuO₃ and a bismuth borate.", "electronic_dielectric_constant": 5.02, "static_dielectric_constant": 31.4, "mean_born_charges_e": {"O": -2.62, "Pb": 3.45, "Si": 4.15, "Ta": 6.71, "Ti": 5.16}}, "run_times": ["r²SCAN+rVV10 relaxation, perturbation theory with a field and Allen–Feldman sums in our DFT code (102 atoms): 614 s on 16 vCPUs (AMD EPYC)."]}